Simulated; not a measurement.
{"formula": "NaScSnCl6", "space_group": "P-31c", "property": "spin–orbit splittings at the band edges", "method": {"name": "r²SCAN with spin–orbit coupling", "program": "dft", "known_error": "In our tests on 11 semiconductors with no atom heavier than tellurium, r²SCAN's split-off energies were typically 5% under the measured ones (in Carrier and Wei, arXiv:cond-mat/0403409), while its gaps are usually too narrow, and its spin splittings have had only one test against measurement (Sakano et al., arXiv:1205.3005)."}, "notes": ["The bands, and so the gap, were made self-consistent with spin–orbit coupling, with no atom moved.", "The crystal has an inversion, which with time reversal keeps every level twofold, so no band's spins are split.", "The remaining notes are on the crystal's structure and ground state.", "The gap of a halide in r²SCAN+rVV10 is typically 25 to 35% too narrow, by our tests."], "structure": {"cell": {"a": 6.73, "c": 11.902}, "sites": [["Na", "2c", "1/3", "2/3", 0.25], ["Sc", "2d", "2/3", "1/3", 0.25], ["Sn", "2b", 0, 0, 0], ["Cl", "12i", 0.0269, 0.3667, 0.6295]], "relaxed_in": "r²SCAN+rVV10", "starting_structure": "a calculated one from the Alexandria database"}, "values": {"r²SCAN_gap_without_the_coupling_eV": 2.72, "r²SCAN_gap_with_the_coupling_eV": 2.7, "valence_top_at": "Γ", "conduction_bottom_at": "M", "valence_spin_splitting_meV": 0, "valence_spin_splitting_coefficient_α_eV_Å": 0, "conduction_spin_splitting_meV": 0, "conduction_spin_splitting_coefficient_α_eV_Å": 0}, "ground_state": {"method": "r²SCAN+rVV10", "program": "dft", "energy_above_hull_meV_per_atom": 29, "magnetic_order": "none"}, "notes_on_the_results": {"notes": ["Without the coupling, neither edge is a threefold level that lies clear of the other bands, so no split-off energy is given."]}, "run_times": {"this_property": ["r²SCAN single point, 2 runs (18 atoms): 15 s (32 k-points) and 21 s (144 k-points) on 4 vCPUs (Intel Xeon).", "r²SCAN single point with band energies (18 atoms, 32 k-points, bands at 24 k-points): 7 s on 16 vCPUs (Intel Xeon).", "r²SCAN single point with band energies (18 atoms, 32 k-points, bands at 9 k-points): 15 s on 4 vCPUs (Intel Xeon).", "r²SCAN+SOC single point with band energies (18 atoms, 32 k-points, with a search for the band edges over many further k-points): 18 s on 16 vCPUs (Intel Xeon).", "Together these used 10 vCPU-minutes."]}}